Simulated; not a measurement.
{"formula": "CeCd3As3", "space_group": "Cmcm", "property": "effective masses", "method": {"name": "r²SCAN+rVV10 without spin–orbit coupling or phonons, as the bare bands' conductivity masses, averaged over each edge's carriers at 300 K", "program": "The DFT code and BoltzTraP2 26.3.1"}, "notes": ["A carrier's mass is the harmonic mean over directions.", "The distance to the next band is the least at one k-point, among the states within 0.1 eV of the edge.", "Spin–orbit coupling splits a degenerate valence top, and can make the holes' density-of-states mass lighter.", "The moments are held in their order, which a real crystal may have lost at 300 K. Another order, even of nearly the same energy, can halve or double a heavy mass.", "Values are capped at 50 mₑ. A heavier mass is only rough, and the interpolation's noise can make it far too light.", "The remaining notes are on the crystal's structure and ground state.", "The crystal's relaxation began in space group Ama2 with 14 atoms in the primitive cell, and ended within 0.03 Å of the higher symmetry of space group Cmcm.", "r²SCAN leaves the 4f electron of trivalent Ce at the Fermi level, which can make an insulator a metal. A partly filled 4f shell has several states in r²SCAN, and a calculation can end in one that is up to 0.1 eV per atom above the lowest.", "In our tests on intermetallic compounds and pnictides of trivalent Ce, HSE06 narrowed the gap in over a third, and widened it in most others. So the gap in r²SCAN+rVV10 can be too wide as well as too narrow.", "r²SCAN+rVV10 can choose the wrong magnetic order, or give one to a crystal that really has none."], "caution": "Some of these results are doubtful; see the notes after them.", "values": {"electron_mass_mₑ": 6.5, "electron_masses_by_direction_mₑ": {"along a": 3.7, "along b": 6.8, "along c": 21}, "electron_density_of_states_mass_mₑ": 4.5, "effective_density_of_conduction_states_at_300_K_per_cm3": 2.4e+20, "distance_to_the_next_conduction_band_of_its_spin_eV": 0.0, "hole_mass_mₑ": "over 50", "hole_masses_by_direction_mₑ": {"along a": 26, "along b": "over 50", "along c": "over 50"}, "hole_density_of_states_mass_mₑ": 20, "effective_density_of_valence_states_at_300_K_per_cm3": 2.2e+21, "distance_to_the_next_valence_band_of_its_spin_eV": 0.0}, "structure": {"cell": {"a": 4.408, "b": 7.647, "c": 21.287}, "sites": [["Ce", "4a", 0, 0, 0], ["Cd", "4c", 0, 0.2724, 0.25], ["Cd", "8f", 0, 0.33, 0.627], ["As", "4c", 0, 0.6043, 0.25], ["As", "8f", 0, 0.3345, 0.0784]], "relaxed_in": "r²SCAN+rVV10", "starting_structure": "a calculated one from the Materials Project"}, "ground_state": {"method": "r²SCAN+rVV10", "program": "dft", "energy_above_hull_meV_per_atom": 0, "magnetic_order": "antiferromagnetic"}, "notes_on_the_results": {"notes": ["Holes: 25.7 mₑ along a, 150 along b and 310 along c, with a harmonic mean of 61. Their density-of-states mass, with all bands and valleys, is 19.9 mₑ. Two bands of one spin meet at the edge, to within 5 meV.", "HSE06 puts a band edge in another valley, so the masses may differ from these.", "The conduction band may be cerium's 4f, which r²SCAN misplaces.", "The magnetic cell is twice as large as the crystal's primitive cell. That folds the bands, so the next band can be the same one, brought from another wavevector."], "on_the_method": {"known_error": "We have no test on magnets or on bands as narrow as its electrons' and holes', whose masses depend strongly on the functional, and whose real carriers often hop as small polarons."}}, "run_times": {"this_property": ["r²SCAN+rVV10 single point with band energies, 6 runs (28 atoms, 56 k-points, spin-polarised): from 15 min (bands at 146 k-points) to 29 min (bands at 320 k-points) on 16 vCPUs (Intel Xeon), summing to 2.0 h.", "BoltzTraP2, band interpolation and Boltzmann transport (28 atoms, 36 bands, 497 irreducible k-points): 17 s on 4 vCPUs (Intel Xeon).", "Together these used 32 vCPU-hours."]}}